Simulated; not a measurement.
{"formula": "CaFe2Si3", "space_group": "Cmcm", "property": "magnetic ordering temperature, exchange couplings and magnons", "method": {"name": "r²SCAN linear response, with a classical Monte Carlo", "program": "The DFT code and UppASD 6.0.2"}, "notes": ["The spins are turned slightly, with all the electrons free to relax, and the energy is mapped on E = −Σ J e·e over pairs of unit vectors, so a positive J favours parallel spins.", "The Curie–Weiss temperature is much rougher than an ordering temperature, and can have the wrong sign where couplings compete.", "A coupling's neighbours are the number of such pairs that an atom of its first site has, on average.", "The remaining notes are on the crystal's structure and ground state.", "r²SCAN puts the magnetic metals Cr, Fe and Co too low in energy beside many of their compounds, so one that has been made can seem unstable, most of all where that element is among its competing phases.", "r²SCAN can give a metal moments that are too large, or that the real one lacks, and can choose the wrong order."], "caution": "Some of these results are doubtful; see the notes after them.", "structure": {"cell": {"a": 9.654, "b": 7.421, "c": 4.927}, "sites": [["Ca", "4c", 0, 0.1597, 0.25], ["Fe", "8e", 0.3008, 0, 0], ["Si", "4c", 0, 0.5741, 0.25], ["Si", "8g", 0.1929, 0.7771, 0.25]], "relaxed_in": "r²SCAN", "starting_structure": "a calculated one from the Alexandria database"}, "values": {"neel_temperature_K": 550, "mean_field_temperature_K": 1060, "curie_weiss_temperature_K": 666, "model_keeps_the_order": true, "magnon_bandwidth_meV": 748, "fastest_magnon_speed_km_per_s": 65, "slowest_magnon_speed_km_per_s": 30, "mean_spins_with_what_they_induce_μB": {"Fe": 1.31}, "chief_couplings": [{"pair": "Fe–Fe", "distance_Å": 2.46, "neighbours": 2, "spins": "parallel", "J_meV": 105.7}, {"pair": "Fe–Fe", "distance_Å": 3.84, "neighbours": 2, "spins": "opposed", "J_meV": -33.6}, {"pair": "Fe–Fe", "distance_Å": 3.84, "neighbours": 1, "spins": "opposed", "J_meV": -15.8}, {"pair": "Fe–Fe", "distance_Å": 4.56, "neighbours": 4, "spins": "opposed", "J_meV": 8.2}, {"pair": "Fe–Fe", "distance_Å": 4.56, "neighbours": 2, "spins": "opposed", "J_meV": 5.6}, {"pair": "Fe–Fe", "distance_Å": 4.93, "neighbours": 2, "spins": "parallel", "J_meV": 6.8}, {"pair": "Fe–Fe", "distance_Å": 6.09, "neighbours": 4, "spins": "parallel", "J_meV": -2.5}, {"pair": "Fe–Fe", "distance_Å": 6.57, "neighbours": 4, "spins": "parallel", "J_meV": -4.0}, {"pair": "Fe–Fe", "distance_Å": 6.57, "neighbours": 4, "spins": "parallel", "J_meV": 3.2}]}, "ground_state": {"method": "r²SCAN", "program": "dft", "energy_above_hull_meV_per_atom": 21, "magnetic_order": "antiferromagnetic"}, "notes_on_the_results": {"notes": ["In this calculation it is a metal.", "All of one atom's couplings add up to: Fe +275 meV. In such a sum each counts as positive where it favours this order. The model fades them out between 12 and 24 Å, and each sum is of the faded ones, though the chief couplings are given whole. In the model, parallel spins lie 51 meV per spin above this order, with the structure held.", "In the model this order is stable against every small turn, so no spiral, canting or other order lies lower.", "The magnons are from linear spin-wave theory without anisotropy. The higher magnons would be broadened by the electrons' spin flips.", "The response is on a k-mesh of 512 points, with a smearing of 0.1 eV.", "A metal's distant couplings converge slowly. In our test on 142 metals of up to 16 atoms, by the force theorem, a k-mesh 1.5 times as fine, with the couplings faded out by 36 Å, changed the mean-field temperature by a median 1%. It changed those stiffnesses and magnon speeds that we would give as values by a median 3%, and one in ten by over 14%, and it reversed the order's stability against small turns in 9 of the metals."]}, "run_times": {"this_property": ["r²SCAN single point (12 atoms, 90 k-points, spin-polarised, light settings): 15 s on 4 vCPUs (AMD EPYC).", "r²SCAN single point with exchange couplings (12 atoms, 512 k-points, spin-polarised): 8.7 min on 16 vCPUs (Intel Xeon).", "UppASD, classical Heisenberg Monte Carlo temperature scan with the model's ground state and spin waves (4 spins and 2,578 couplings per cell, supercells of some thousands of spins): 6.9 min on 4 vCPUs (AMD EPYC).", "Together these used 2.8 vCPU-hours."]}}